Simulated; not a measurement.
{"formula": "SrW8O24", "space_group": "I-42m", "property": "relaxed structure and formation energy", "method": {"name": "r²SCAN+U (U = 3 eV on W)", "program": "dft", "known_error": "On oxides and halides with a U in our tests, it missed measured formation enthalpies by 0.03 eV per atom and volumes by 1% on average. Its competing phases and elements may have used any of our builds. Put on one zero, their energies agreed within 0.13 meV per atom in nine of ten, but about one magnetic run in fifty ended in another state."}, "notes": ["A learned potential took the relaxation's first steps, and DFT finished it. No distortion of lower symmetry was looked for, except any that an order of spins or orbitals brings, so the crystal may be unstable against one.", "The values with spin–orbit coupling rest on a further run, with no atom moved. All the others leave it out.", "The hull is built from a list of measured and predicted phases of these elements, in the same method. Most of those were relaxed by a learned potential and then loosely by DFT, which in a few left the potential's cell as it was.", "The energies of the metals with a U, and of O₂, F₂ and Cl₂, each have a shift that is fitted to measured formation enthalpies.", "The states at the Fermi level are averaged over about 0.1 eV.", "A label such as W1 counts that element's sites, in the structure's order.", "The formation energy is relative to fcc Sr (ferromagnetic in r²SCAN, unlike the real metal; the moments lower that metal by about 8 meV per Sr atom), W's fitted energy and O₂'s fitted energy.", "This is the lowest state found from seven collinear starts. The list's distances and energies, per W, are from rougher runs with fewer k-points, on the structure relaxed from parallel spins.", "The formation energy isn't corrected for spin–orbit coupling."], "caution": "Some of these results are doubtful; see the notes after them.", "structure": {"cell": {"a": 7.617, "c": 15.459}, "sites": [["Sr", "2a", 0, 0, 0], ["W", "8i", 0.2398, 0.2398, 0.3834], ["W", "8i", 0.2453, 0.2453, 0.1364], ["O", "8i", 0.2467, 0.2467, 0.0011], ["O", "8i", 0.2481, 0.2481, 0.2524], ["O", "16j", 0.0012, 0.2469, 0.8769], ["O", "16j", 0.0025, 0.2491, 0.6252]], "relaxed_in": "r²SCAN+U (U = 3 eV on W)", "before_relaxation": {"source": "a guess, made by putting other elements into another crystal's structure, and relaxing or resizing it with learned potentials", "space_group": "I-4", "cell": {"a": 7.608, "c": 15.476}, "sites": [["Sr", "2a", 0, 0, 0], ["W", "8g", 0.2352, 0.237, 0.3848], ["W", "8g", 0.241, 0.7571, 0.8619], ["O", "8g", 0.0012, 0.2545, 0.8767], ["O", "8g", 0.0014, 0.761, 0.1236], ["O", "8g", 0.0029, 0.2409, 0.6246], ["O", "8g", 0.0033, 0.7424, 0.375], ["O", "8g", 0.2461, 0.7534, 0.9989], ["O", "8g", 0.247, 0.7518, 0.747]]}}, "values": {"formation_energy_eV_per_atom": -2.289, "energy_above_hull_meV_per_atom": 17, "band_gap_eV": 0.0, "states_at_fermi_level_per_eV_per_atom": 0.15, "unenhanced_sommerfeld_coefficient_mJ_per_K2_per_mol_of_atoms": 0.36, "density_g_per_cm3": 7.19, "volume_Å3_per_atom": 13.59, "magnetic_order": "none", "list_of_orders": [{"order": "no moments", "energy_meV_per_magnetic_atom": 0}, {"order": "parallel spins", "energy_meV_per_magnetic_atom": 2.7}], "band_gap_with_spin_orbit_eV": 0.0, "states_at_fermi_level_with_spin_orbit_per_eV_per_atom": 0.14, "dimensions_of_bonding": 3, "is_polar": false, "nearest_neighbours_Å": {"W–O": 1.79, "Sr–O": 2.66}, "neighbours": {"Sr": "12 O (4 at 2.66 and 8 at 2.68 Å) [SrO₁₂ cuboctahedron]", "W1 and W2": "6 O at 1.79 to 2.09 Å [WO₆ octahedron, uneven bonds, angles 84 to 97°]", "O1": "2 W at 1.83 and 2.09 Å (176° apart) and 1 Sr at 2.66 Å", "O2": "2 W at 1.79 and 2.03 Å (177° apart)", "O3": "2 W at 1.89 and 1.98 Å (176° apart) and 1 Sr at 2.68 Å", "O4": "2 W at 1.85 and 1.93 Å (179° apart)"}, "shortest_distances_of_other_pairs_Å": {"Sr–W": 3.33, "W–W": 3.78}, "lowest_mixture_of_other_formulas": [{"formula": "W17O47", "space_group": "P2/m", "share_of_atoms": 0.485, "formation_energy_eV_per_atom": -2.182, "structure_is_from": "the Materials Project"}, {"formula": "WO3", "space_group": "Pbcn", "share_of_atoms": 0.333, "formation_energy_eV_per_atom": -2.2, "structure_is_from": "the Materials Project"}, {"formula": "SrWO4", "space_group": "I4_1/a", "share_of_atoms": 0.182, "formation_energy_eV_per_atom": -2.828, "structure_is_from": "the Materials Project"}], "energy_above_that_mixture_meV_per_atom": 17}, "notes_on_the_results": {"notes": ["The crystal's relaxation began in space group I-4 with 33 atoms in the primitive cell, and ended within 0.03 Å of the higher symmetry of space group I-42m.", "Through its 12 O, Sr shares faces with 8 W. Through its 6 O, each W shares a face with 1 Sr, and corners with 6 W (W–O–W 176 to 179°).", "No other structure of this formula was found to lie lower.", "Occupations of the d shells' natural orbitals, out of 1 for each spin, with U = 3 eV on W: W1, 0.37 × 3, 0.35, 0.34 in both spins; W2, 0.37 × 2, 0.36 × 2, 0.34 in both spins.", "Its Fermi level lies about 0.7 eV above a gap of about 1.4 eV, with 2 electrons between them for every 33 atoms.", "The crystal comes out as a metal with its U, which suits insulators: a U favours moments, and an order of charges or orbitals that would open a gap can be missed."]}, "run_times": {"relaxation_and_ground_state": ["The learned potential PET-MAD, first guess at the structure, which DFT may not use (33 atoms): 15 s on 4 vCPUs (Intel Xeon).", "r²SCAN+U single point, 10 runs: from 12 s (33 atoms, 4×4×4 k-mesh, light settings) to 28 s (33 atoms, 4×4×4 k-mesh, spin-polarised, light settings) on 16 vCPUs, summing to 3.1 min.", "r²SCAN+U relaxation, 4 runs (33 atoms): from 42 s (5×5×5 k-mesh, 8 steps) to 2.0 min (600 k-points, 6 steps) on 16 vCPUs (AMD EPYC), summing to 5.8 min.", "r²SCAN+U single point with band energies (33 atoms, 600 k-points, bands at 80 k-points): 2.7 min on 16 vCPUs (Intel Xeon).", "r²SCAN+U single point with density of states (33 atoms, 4×4×4 k-mesh, 8×8×8 k-mesh for the density of states): 26 s on 16 vCPUs (AMD EPYC).", "r²SCAN+U+SOC single point with density of states (33 atoms, 4×4×4 k-mesh, 8×8×8 k-mesh for the density of states): 1.8 min on 16 vCPUs (Intel Xeon).", "Together these used 3.7 vCPU-hours."]}}